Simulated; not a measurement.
{"formula": "V2CrPt9", "space_group": "P4/mmm", "property": "magnetocrystalline anisotropy and orbital moments", "method": {"name": "r²SCAN with spin–orbit coupling, in the projected form, by second variation, summed by tetrahedra", "program": "dft", "known_error": "On 20 ferromagnetic metals in our tests, given their measured structures and orders, it had the measured easy direction for 16 and the anisotropy constant within a factor of two for 10, but another order can reverse its sign. r²SCAN has no unique form for spins that can tilt. On 60 random magnets with small cells, in the DFT code but with smearing, older PAW data and coarser k-meshes, the spin–orbit part in its multicollinear form, which we trust less, differed from the projected form's by a median of 21%, and had the other sign for 6. In the projected form, second variation came within 10% of self-consistent runs for 56 of the 58 of those that had both."}, "notes": ["These values belong to the calculated collinear order, which may well not be the real one, and another order would have others.", "With so heavy an element, second variation can be a third off a self-consistent result.", "The anisotropy is for 0 K, and includes the dipolar energy. We haven't tested the orbital moments against measurements.", "An element's sites are numbered as they come in the structure.", "The remaining notes are on the crystal's structure and ground state.", "r²SCAN can give a metal moments that are too large, or that the real one lacks, and can choose the wrong order."], "caution": "The crystal's structure or ground state is in some doubt; see the notes after the results.", "structure": {"cell": {"a": 3.891, "c": 11.72}, "sites": [["V", "2g", 0, 0, 0.3296], ["Cr", "1a", 0, 0, 0], ["Pt", "1c", 0.5, 0.5, 0], ["Pt", "2e", 0, 0.5, 0.5], ["Pt", "2h", 0.5, 0.5, 0.3349], ["Pt", "4i", 0, 0.5, 0.1699]], "relaxed_in": "r²SCAN", "starting_structure": "a calculated one from the Alexandria database"}, "values": {"anisotropy_constant_MJ_per_m3": -0.55, "anisotropy_energy_meV_per_magnetic_atom": -0.2, "easy_plane_at_right_angles_to": "c", "direction_is_clear_of_the_k_point_error": true, "field_that_turns_it_out_of_the_plane_T": 3.7, "spin_magnetisation_T": 0.37, "orbital_moments_μB": {"spins along c": {"V": 0.037, "Cr": 0.076, "Pt1": 0.073, "Pt2": 0.048, "Pt3": 0.05, "Pt4": 0.054}, "spins along a": {"V": 0.034, "Cr": 0.079, "Pt1": 0.066, "Pt2": 0.039, "Pt3": 0.056, "Pt4": 0.055}}}, "ground_state": {"method": "r²SCAN", "program": "dft", "energy_above_hull_meV_per_atom": 0, "magnetic_order": "ferromagnetic", "kind_of_order_is_decided_in_this_method": false}, "notes_on_the_results": {"notes": ["Spin–orbit coupling is added to the collinear state by second variation. In r²SCAN the spin moments within atomic spheres are V 1.50, Cr 3.29, Pt1 −0.11, Pt2 −0.11, Pt3 −0.15, Pt4 −0.11 μB. The magnetic atoms are taken to be those of V and Cr.", "The spins lie in the plane at right angles to c. Along c they cost 0.201 meV per magnetic atom more, so K = −0.55 MJ/m³, to within about 0.17 from the k-points and how they are summed.", "In meV per magnetic atom, the energy along a less that along c is made of −0.149 from spin–orbit coupling in second variation with smearing, −0.048 from removing the smearing and −0.004 from the dipolar fields between the atoms (without a sample's shape). Half the change in each element's spin–orbit energy is V −0.045, Cr +0.000, Pt +0.046. That splits what two elements cause together equally between them, and would add up to the first part if second order were exact. Here the shares add up to +0.002, which is far from it, so they are at best a rough guide to which element causes the anisotropy.", "Orbital moments are means over a site's atoms, projected on orthogonalised (Löwdin) atomic orbitals, in second variation, and positive where parallel to the atom's spin.", "As a magnet it has no easy axis, and so no magnetic hardness.", "The dipolar part is summed over the spin density of the run without spin–orbit coupling. It leaves out each atom's field on itself, taking an atom to be all the points that lie nearest to it.", "In its projected form, r²SCAN sees the spin density only along the direction that is being tested, so a tilt of the spins away from that direction has no exchange field.", "By the DFT code's own check, second variation's spin–orbit part may be off even in sign, through terms of higher order in the coupling or too coarse a k-mesh.", "The finest k-mesh has 5,400 points. The directions' energies are summed on it by tetrahedra, which have no smearing but converge more slowly with the k-mesh. The density, the spin and orbital moments and the elements' shares have a Gaussian smearing of 0.1 eV. The PAW data and the cutoff, of 627 eV, are the defaults of the DFT code.", "The remaining notes are on the crystal's structure and ground state.", "The magnetic order is undecided, since the lowest states are too close to rank with confidence."]}, "run_times": {"this_property": ["r²SCAN single point (12 atoms, 200 k-points, spin-polarised): 1.9 min on 4 vCPUs (Intel Xeon).", "NumPy and SciPy, dipolar sum over the spin density: 16 s on 4 vCPUs (Intel Xeon).", "r²SCAN single point with force-theorem magnetic anisotropy, continued from the converged state, 2 runs (12 atoms, 200 k-points, spin-polarised): 14 min (1,600-point k-mesh for the non-self-consistent bands) and 22 min (5,400-point k-mesh for the non-self-consistent bands) on 4 vCPUs (Intel Xeon).", "Together these used 2.5 vCPU-hours."]}}